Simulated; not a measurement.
{"formula": "Co3Ni3Si2", "space_group": "R3m", "property": "relaxed structure and formation energy", "method": {"name": "r²SCAN", "program": "dft", "known_error": "On magnetic metals in our tests, it missed measured formation enthalpies by 0.08 eV per atom and volumes by 2% on average. Its competing phases and elements may have used any of our builds. Put on one zero, their energies agreed within 0.13 meV per atom in nine of ten, but about one magnetic run in fifty ended in another state."}, "notes": ["A learned potential took the relaxation's first steps, and DFT finished it. No distortion of lower symmetry was looked for, except any that an order of spins or orbitals brings, so the crystal may be unstable against one.", "The hull is built from a list of measured and predicted phases of these elements, in the same method. Most of those were relaxed by a learned potential and then loosely by DFT, which in a few left the potential's cell as it was.", "In our tests the cohesive energies of 22 transition metals missed by 0.4 eV per atom on average, and a compound carries its elements' errors in proportion.", "The states at the Fermi level are averaged over about 0.1 eV.", "A label such as Co1 counts that element's sites, in the structure's order.", "The formation energy is relative to ferromagnetic fcc Co (lower in r²SCAN than its usual form), ferromagnetic fcc Ni and diamond Si.", "Our list of phases has no other structure of this formula, so none was compared.", "r²SCAN puts the magnetic metals Cr, Fe and Co too low in energy beside many of their compounds, so one that has been made can seem unstable, most of all where that element is among its competing phases. In our tests, the formation energies of CoSb, Co₂P, Zr₂Co, HfCo₂, FeGe, FeSi and Cr₃Si lay about 0.1 to 0.2 eV per atom above measured ones, but those of Pt's alloys with Cr or Fe (CrPt₃, FePt, FePt₃ and Fe₃Pt) lay about as far below.", "r²SCAN can give a metal moments that are too large, or that the real one lacks, and can choose the wrong order."], "structure": {"cell": {"a": 3.921, "c": 19.174}, "sites": [["Co", "3a", 0, 0, 0], ["Co", "3a", 0, 0, 0.2478], ["Co", "3a", 0, 0, 0.4976], ["Ni", "3a", 0, 0, 0.3728], ["Ni", "3a", 0, 0, 0.7489], ["Ni", "3a", 0, 0, 0.8742], ["Si", "3a", 0, 0, 0.1235], ["Si", "3a", 0, 0, 0.6237]], "relaxed_in": "r²SCAN", "before_relaxation": {"source": "a guess, made by putting other elements into another crystal's structure, and relaxing or resizing it with learned potentials", "space_group": "R3m", "cell": {"a": 3.909, "c": 19.151}, "sites": [["Co", "3a", 0, 0, 0], ["Co", "3a", 0, 0, 0.25], ["Co", "3a", 0, 0, 0.5005], ["Ni", "3a", 0, 0, 0.3755], ["Ni", "3a", 0, 0, 0.7505], ["Ni", "3a", 0, 0, 0.8752], ["Si", "3a", 0, 0, 0.1254], ["Si", "3a", 0, 0, 0.6252]]}}, "values": {"formation_energy_eV_per_atom": -0.261, "energy_above_hull_meV_per_atom": 97, "cohesive_energy_eV_per_atom": 4.95, "band_gap_eV": 0.0, "states_at_fermi_level_per_eV_per_atom": 0.87, "unenhanced_sommerfeld_coefficient_mJ_per_K2_per_mol_of_atoms": 2.04, "density_g_per_cm3": 7.98, "volume_Å3_per_atom": 10.64, "magnetic_order": "ferromagnetic", "kind_of_order_is_decided_in_this_method": true, "net_moment_μB_per_formula_unit": 5.46, "dimensions_of_bonding": 3, "is_polar": true, "nearest_neighbours_Å": {"Co–Si": 2.37, "Co–Ni": 2.39, "Ni–Si": 2.4}, "neighbours": {"Co1 and Co3": "4 Si at 2.37 to 2.42 Å, 7 Ni (4 at 2.39 to 2.41 and 3 at 2.76 Å) and 3 Co at 2.77 to 2.80 Å", "Co2": "4 Si (1 at 2.38 and 3 at 2.41 Å), 4 Ni (3 at 2.39 and 1 at 2.40 Å) and 6 Co (3 at 2.77 and 3 at 2.80 Å)", "Ni1": "5 Co (4 at 2.39 and 1 at 2.40 Å), 3 Ni at 2.41 Å and 6 Si (3 at 2.76 and 3 at 2.78 Å)", "Ni2": "4 Si at 2.40 Å, 4 Ni (1 at 2.40 and 3 at 2.41 Å) and 6 Co at 2.76 Å", "Ni3": "7 Co (3 at 2.39 and 4 at 2.41 Å), 1 Ni at 2.40 Å and 6 Si (3 at 2.77 and 3 at 2.78 Å)", "Si1": "5 Co (1 at 2.37, 1 at 2.38 and 3 at 2.40 Å) and 9 Ni (3 at 2.40 and 6 at 2.78 Å)", "Si2": "7 Ni (1 at 2.40, 3 at 2.76 and 3 at 2.77 Å) and 7 Co (6 at 2.41 and 1 at 2.42 Å)"}, "shortest_distances_of_other_pairs_Å": {"Si–Si": 3.91}, "lowest_mixture_of_other_formulas": [{"formula": "Ni2Si", "space_group": "Pnma", "share_of_atoms": 0.562, "formation_energy_eV_per_atom": -0.529, "structure_is_from": "the Materials Project"}, {"formula": "Co3Si", "space_group": "Fm-3m", "share_of_atoms": 0.25, "formation_energy_eV_per_atom": -0.24, "structure_is_by_analogy": true}, {"formula": "Co", "share_of_atoms": 0.188}], "energy_above_that_mixture_meV_per_atom": 97}, "notes_on_the_results": {"notes": ["The relaxed crystal is itself among the listed phases, one built by analogy with a form of Fe₃Co₃Si₂."]}, "run_times": {"relaxation_and_ground_state": ["The learned potential PET-OMat, first guess at the structure, which DFT may not use (8 atoms): 12 s on 4 vCPUs (Intel Xeon).", "r²SCAN single point, 23 runs: from 10 s (8 atoms, 392 k-points, light settings) to 36 s (16 atoms, 196 k-points, spin-polarised, light settings) on 4 vCPUs (Intel Xeon), summing to 9.2 min.", "r²SCAN single point, 20 runs (spin-polarised): from 12 s to 38 s (both of those: 16 atoms, 196 k-points, light settings) on 16 vCPUs, summing to 7.5 min.", "r²SCAN relaxation, 3 runs (spin-polarised, 6 steps): from 24 s (8 atoms, 500 k-points) to 93 s (16 atoms, 240 k-points) on 16 vCPUs (Intel Xeon), summing to 2.9 min.", "r²SCAN single point with band energies (8 atoms, 1,350 k-points, bands at 266 k-points, spin-polarised): 24 s on 16 vCPUs (AMD EPYC).", "Together these used 3.5 vCPU-hours."]}}